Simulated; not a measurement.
{"property": "XPS core-level shifts at a defect", "host": "bulk 2H-MoS₂", "formula": "MoS2", "space_group": "P6_3/mmc", "defect": "O on a site of S", "symbol": "O_S(0)", "charge": 0, "series": ["Core-level shifts of the host's atoms around a guest on a site of S in bulk 2H-MoS₂"], "method": "Every value is calculated by DFT, and not measured, in the plane-wave PAW program VASP 6.6.1. The cell has 120 sites, on the measured lattice (Physical Review B 65, 0921051, 2002), with one mean-value k-point, a cutoff of 410 eV and the PAW files Mo_sv, O and S_GW. The start is the lowest state of this charge in an earlier search of many sites, shapes and spins, in r²SCAN and HSE06. Its relaxation is in the meta-GGA r²SCAN, as a closed shell. That state's bonds, charges and core levels are used to choose at most three atoms, within 5.5 Å of the defect. On that structure, r²SCAN, the screened hybrid HSE06 and the GGA PBEsol give each one's binding energy as the difference of two total energies (ΔSCF), without and with a whole core hole. Its electron leaves the cell, the valence electrons relax, and the atoms and the other core electrons are held. The hole has no spin, and there is no spin–orbit coupling. Such an energy holds a constant of the PAW file, so only its shift is given, from a reference in the same supercell. Our own code aligns each cell with the perfect one by its far atoms' core levels, and takes out the potential of a charged defect's images, as Kumagai and Oba's point charges (Phys. Rev. B 89, 195205) in the crystal's calculated static permittivity. Bader charges are from critic2, with the smooth valence density summed in the whole density's basins, so they can differ from all-electron ones. The warm-ups start from neutral atoms' density, which in a charged cell draws a harmless warning from VASP's mixer (BRMIX).", "definitions": "A positive shift is to a higher binding energy. It's that between two peaks of one sample, with one Fermi level, in the limit of few defects. A defect that moves the Fermi level also moves all the peaks together, which isn't counted. A charged defect's own potential is counted, with no screening by free carriers or by a nearby defect of the other sign. The initial-state part is from the Kohn–Sham core level in the ground state, and the screening part is the rest, which is negative where the electrons screen the hole better than at the reference. The final state is the one that an SCF with a closed shell reached, and there are no satellites, widths or intensities. Few atoms lie beside a dilute defect, so a shift doesn't show that its peak could be seen. A small v is a vacancy.", "lab_check": "This method missed its lab check, whose mark was a mean miss of 25%. On 36 shifts of a host's atom with one or two known bonds changed, r²SCAN's mean miss was 0.63 eV, or 56% of the measured shifts' mean size (59% in HSE06 and 52% in PBEsol). Of the 34 that were measured at 0.3 eV or more, it gave 33 the right sign and 1 almost no shift, but it gave the smaller shift of Si–H in silicon the wrong sign. All are lines of O, C, Si, Ge or As, so no metal's line was checked, and none was measured at a lone defect in a bulk crystal. They are of the same bond at a surface, at an interface or in a film, where its strain, screening and charge differ. Our shift was too large in 13 of the 14 where our defect was charged (mostly O–H), and too small in 15 of the 22 where it was neutral. On 6 shifts between two forms of a guest, mostly in heavily doped or implanted samples, r²SCAN's mean miss was 2.55 eV (89%), with every sign right. Most of that miss is from two shifts in SiO₂ between forms of opposite charge, which it made about 2.5 times too large.", "known_error": "In our tests in r²SCAN, a cell about twice as large moved 35 shifts at 16 charged defects by a mean 0.02 eV (1.5% of their mean size) and at most 0.08, and 12 shifts at 6 neutral ones by a mean 0.04 eV (6%) and at most 0.15, at a deep defect in silicon. A cutoff of 600 eV with harder PAW files for the light elements moved 20 shifts by a mean 0.01 eV (0.7%). Like atoms' core levels in the perfect cells differ by up to 0.04 eV, and mostly by under 0.01, so a shift of under 0.1 eV means little. Searching 61 defects again, with three times the random moves, found a lower state at 7 of their 183 stable charges (4%).", "notes": ["O's own line isn't given, as this defect is the reference for O's other forms in this crystal.", "In our test on one pair of gas molecules, the frozen core of this PAW file for Mo made the Mo 3d shift 7% larger than all-electron ΔSCF's in PySCF.", "In our tests on a few gas molecules, the frozen core of this PAW file for S made S 2p shifts about 6% larger than all-electron ΔSCF's in PySCF."], "lines": [{"line": "Mo 3d", "atom": "Mo4", "which": "the Mo whose bonds the defect changes most, or one of several such, which is on or near a site of its own, 2.1 Å from the nearest part of the defect", "neighbours_in_r²SCAN": "1 O at 2.07 Å and 5 S at 2.39 to 2.41 Å", "Bader_charge_in_r²SCAN_e": 1.39, "against": "the line of Mo in the perfect crystal", "shift_eV": {"r²SCAN": 0.24, "HSE06": 0.26, "PBEsol": 0.23}, "agreement_between_methods": "The three methods agree on the sign. They span 0.03 eV, or 12% of their mean size.", "parts_in_r²SCAN_eV": {"initial_state": 0.25, "screening": -0.01}, "alignment_and_images_included_in_r²SCAN_eV": -0.06, "reference_sites_in_r²SCAN": [{"neighbours": "6 S at 2.40 Å", "Bader_charge_e": 1.26}]}, {"line": "S 2p", "atom": "S18", "which": "of the S at and around the defect, the one with the largest initial-state shift, which is on or near a site of its own, 4.1 Å from the nearest part of the defect", "neighbours_in_r²SCAN": "3 Mo at 2.39 to 2.40 Å", "Bader_charge_in_r²SCAN_e": -0.63, "against": "the line of S in the perfect crystal", "shift_eV": {"r²SCAN": 0.07, "HSE06": 0.07, "PBEsol": 0.06}, "agreement_between_methods": "The three methods agree that it's within 0.1 eV of zero. They span 0.01 eV.", "parts_in_r²SCAN_eV": {"initial_state": 0.05, "screening": 0.02}, "alignment_and_images_included_in_r²SCAN_eV": -0.06, "reference_sites_in_r²SCAN": [{"neighbours": "3 Mo at 2.40 Å", "Bader_charge_e": -0.63}]}], "structure_in_r²SCAN": {"shape": "One O lies 0.50 Å from a 3-fold site of S, with 3 Mo at 2.06 to 2.07 Å.", "largest_force_eV_per_Å": 0.03, "triplet_above_the_closed_shell_at_this_structure_and_k_point_eV": 1.27, "nearest_and_most_shifted_atoms": {"columns": "atom, x, y and z (Å from the defect's middle), Bader charge (e), and initial-state shift (eV; Mo 3d and S 2p) from its own site in the perfect crystal, or for one of the defect's own atoms from its reference", "rows": ["O1 0.000 0.000 0.000 -1.03 –", "Mo2 0.000 -1.752 1.090 +1.39 +0.25", "Mo3 -1.519 0.878 1.089 +1.39 +0.25", "Mo4 1.520 0.877 1.088 +1.39 +0.25", "S5 0.001 0.002 2.734 -0.61 -0.03", "S6 -1.551 -2.692 -0.495 -0.63 -0.03", "S7 1.551 -2.692 -0.496 -0.63 -0.03", "S8 1.557 2.689 -0.499 -0.63 -0.03", "S9 -1.556 2.689 -0.499 -0.63 -0.03", "S10 -3.110 0.004 -0.497 -0.63 -0.03", "S11 3.111 0.004 -0.497 -0.63 -0.03", "Mo12 0.001 3.643 1.053 +1.26 +0.02", "Mo13 -3.155 -1.819 1.055 +1.26 +0.01", "Mo14 3.156 -1.819 1.055 +1.26 +0.01", "S15 0.004 -1.822 -3.551 -0.62 -0.02", "S16 -1.577 0.915 -3.553 -0.62 -0.02", "S17 1.568 -2.739 2.608 -0.63 +0.05", "S18 -1.590 2.730 2.606 -0.63 +0.05", "S19 1.591 2.729 2.605 -0.63 +0.05", "S20 -3.160 0.017 2.606 -0.63 +0.05", "S21 3.161 0.016 2.606 -0.63 +0.05"]}, "primitive_cell_Å": ["3.1690 0.0000 0.0000", "-1.5845 2.7444 0.0000", "0.0000 0.0000 12.3240"], "supercell_matrix": [[4, 0, 0], [0, -1, -1], [3, 5, 0]], "nearest_image_Å": 12.7}, "run_times": ["r²SCAN relaxation in VASP, with core levels and a triplet's single point (120 atoms): 578 s on 16 vCPUs (AMD EPYC).", "r²SCAN relaxation of the perfect cell in VASP, with core levels (120 atoms): 295 s on 16 vCPUs (AMD EPYC).", "r²SCAN single point in VASP, and its Bader charges in critic2, 2 runs (120 atoms): 214 to 639 s each on 16 vCPUs (AMD EPYC).", "r²SCAN single points without a core hole and with each, in VASP, from a semilocal warm-up, 3 runs (120 atoms): 505 to 836 s each on 16 vCPUs (AMD EPYC, Intel Xeon).", "HSE06 single point without a core hole, in VASP, from a semilocal warm-up, 2 runs (120 atoms): 1,136 to 1,163 s each on 16 vCPUs (AMD EPYC).", "HSE06 single point with a core hole, in VASP, from a semilocal warm-up, 4 runs (120 atoms): 1,274 to 1,817 s each on 16 vCPUs (AMD EPYC, Intel Xeon).", "PBEsol single points without a core hole and with each, in VASP, from a semilocal warm-up, 3 runs (120 atoms): 191 to 486 s each on 16 vCPUs (AMD EPYC, Intel Xeon).", "PBEsol single point without a core hole, in VASP, from a semilocal warm-up (120 atoms): 118 s on 16 vCPUs (AMD EPYC)."]}